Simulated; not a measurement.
{"title": "Cl₂ breaking the Ge–Si dimer bond of (*Si)₂(*SiH)GeH, on Si₀.₅Ge₀.₅(100)-(2×1), with one H on each dimer atom, at site 3", "sort": "cleavage of a dimer bond", "process": "chemical etching, by neutral molecules or atoms in a vacuum, with no ions, light or solvent", "equation": "(*Si)₂(*SiH)GeH + Cl₂(g) → (*Si)₂GeHCl + *SiHCl", "notation": "A star marks an atom that is bound to the rest of the solid, a dot a dangling bond, and (g) one molecule or atom in the gas.", "surface": "Si₀.₅Ge₀.₅(100)-(2×1), with one H on each dimer atom.", "molecules": ["Cl₂, chlorine"], "series": [{"series": "A molecule breaks one of a surface atom's bonds (the proton's relay: none; the surface: Si₀.₅Ge₀.₅(100)-(2×1), with one H on each dimer atom; the site: 3; the bond: to *SiH (a dimer bond); the atom's end groups: H; the atom's bonds to the solid: 3)", "what_changes": "the etchant", "here": "Cl₂"}, {"series": "A molecule breaks one of a surface atom's bonds (the etchant: Cl₂; the proton's relay: none; the surface: Si₀.₅Ge₀.₅(100)-(2×1), with one H on each dimer atom; the site: 3; the atom's end groups: H; the atom's bonds to the solid: 3; the kind of bond: one to the solid)", "what_changes": "the bond", "here": "to *SiH (a dimer bond)"}, {"series": "A molecule breaks one of a surface atom's bonds (the etchant: Cl₂; the proton's relay: none; the atom's end groups: H; the atom's bonds to the solid: 3; the kind of bond: one to the solid)", "what_changes": "the surface and its site, and where an atom has unlike bonds the one that breaks", "here": "Si₀.₅Ge₀.₅(100)-(2×1), with one H on each dimer atom; site 3; (*Si)₂(*SiH)GeH; bond to *SiH (a dimer bond)"}], "method": {"slab": "The slab was cut from the bulk crystal, with 7 atomic layers and an H-capped back. The lowest 2 layers and their H are held. For this record DFT relaxed all but the 32 held atoms of the slab's 80 (Ge₂₈Si₂₈H₂₄), in a periodic cell of 11.07 by 11.07 Å at 90° (1.22 nm²) that is 27.5 Å high.", "dft": "Plane-wave PAW DFT, with a cutoff of 510 eV (around which the plane waves fade out), a 2×2 mesh of k-points shifted from Γ by 0.5 and 0.5 of a step, Gaussian smearing of 0.01 eV and a dipole correction. Each gas is one molecule in a box, at the same cutoff. Structures were converged on r²SCAN+rVV10's own forces, to 0.03 eV/Å unless a doubt says otherwise, by our optimiser, in which a learned potential only chooses the next point. Each energy is then a single point with a search for lower electronic states, magnetic ones included. The values in HSE06-D3(BJ), rev-vdW-DF2 and RPBE are such single points on r²SCAN+rVV10's structures, and not those methods' own minima or saddles. RPBE has no dispersion term, so can put a state that dispersion binds, as it does a large adsorbed molecule, far too high.", "search": "Paths were searched with the potential PET-MAD (PET-MAD-S 1.6, learned from r²SCAN without spin), with D3(BJ) added. From 1 choice of reacting atoms it relaxed 103 poses with the bonds half made, tried to climb from 11 of them to saddles, and drove the bonds from 10 other starts, and found 3 paths, repeats included. The lowest paths, if any, were then tried in DFT. Each saddle has a negative curvature in DFT, and was followed down on both sides. A lower path, or another reaction altogether, may exist. Any barrier between the gas and the path's start wasn't searched for in DFT. Beside those counts, a second search from 30 new starts, with another learned potential, offered DFT no further path. Paths that begin after some other reaction were refused. That was so for 13 of the first search's tries, so another reaction may come first. The lowest product was also sought by a second search, from new starts. Products with no other broken bond were also sought from every side of the bond. DFT also relaxed an adsorbed form that an earlier search had met on this surface, for this step or another. The searches for paths gave DFT none of this step. In a further try DFT led the etchant to the bond along 2 open lines, which PET-MAD had helped to choose. On a line, one of the etchant's atoms was held near points 0.2 Å apart while the rest relaxed roughly, and was then let go. Saddles were sought freely from the humps of any line that ended as asked. Of 2 starts, 2 gave the step's new bonds with no other change, and none took the etchant to another atom or bond. The path that is given came from that try.", "clusters": "A value “on a cluster” is the slab's in HSE06-D3(BJ), plus the named method's less HSE06-D3(BJ)'s on H14Cl2Ge5Si4, which is cut from each structure around the reacting atoms, with H on its 12 cut bonds. A gas is its own cluster. Those runs are the DFT code's, all-electron and scalar-relativistic, with the functionals in x2c-TZVPPall with added diffuse functions, and with no counterpoise correction. Whatever the cluster leaves out, such as most of a molecule's binding by dispersion, stays the hybrid's. As a test of the cut, the change from r²SCAN+rVV10 to HSE06-D3(BJ) in the barrier differs by 0.05 eV between cluster and slab, or 15% of that value. The lowest product has a cluster of its own, around its reacting atoms and any other changed bonds, which is cut from the surface before the step too. No test of that cut is given.", "zero_point_terms": "They are harmonic, from the vibrations of 13 atoms at and around the reacting bonds, with all the others held.", "warnings": "The optimiser's points go through the program's interface for dynamics, which can warn of a trajectory's energy whenever the search jumps to an unrelated structure. A real change of electronic state at a given structure shows against its single point, and is then listed as a doubt."}, "known_errors": ["Where 17 saddles from the same search were set against experiments, mostly for small molecules on silicon and metals, r²SCAN+rVV10's energy from the gas was off by 0.38 eV on average (70% of their mean size), and too low in 16. Against seven measured activation energies of eliminations from silanes, halodisilanes and germanes in the gas, r²SCAN+rVV10 with zero-point terms was off by 0.18 eV on average (8%), and missed our mark on the changes between like reactions (0.28 eV off, or about 100% of their mean size). On those molecules ωB97M-V (7%) and CCSD(T) (5%) met our marks. The highest step of one atom's removal didn't predict the measured activation energies of eight whole etches of Si and SiO₂, and missed our mark. Three of those, all by halogens or their atoms, had a stage for which no path to a stable product was found, and the other five were off by 0.8 eV on average (about 80%).", "In a random 44 steps with a whole barrier, a harder search from another seed moved that by a mean 0.04 eV (3%), and lowered no highest saddle by over 0.05 eV, but in two it found only a barrier 0.3 or 0.5 eV (5 or 48%) higher. Of eight with a partial or stray path, it lowered one by 1.05 eV (75% of those barriers' mean). Of 11 with no barrier, it gave a saddle in one. ", "Energies are electronic ones, extrapolated to no smearing, with no zero-point, thermal or entropy terms and no spin–orbit coupling. They hold for this slab and coverage, and the slab's size wasn't varied for this case."], "doubts": ["In this step both of the molecule's halves form new bonds. A step in which one atom is taken and the rest escapes as a radical wasn't searched, and may be easier.", "The alloy is one random arrangement, with each layer half Ge and every dimer Si–Ge, whereas Ge gathers at a real face."], "reacting_bonds": {"mechanism_searched": "The reacting Ge atom gains Cl, and the Si atom from which it parts gains Cl.", "site_and_mechanism": "directly", "bonds_to_form": ["Ge50–Cl81", "Si53–Cl82"], "bonds_to_break": ["Cl81–Cl82", "Ge50–Si53"]}, "outcome": "One saddle was found on the path. A free etchant may well be drawn to another atom first. At the saddle the atoms of one new bond are still 4.6 Å apart. The molecule's second half reaches its atom only as the structure relaxes, on a stretch where no other spin state was tried. It may well land elsewhere, or escape.", "values": [{"quantity": "barrier", "definition": "The energy of the saddle less that of the adsorbed complex. The path itself starts 0.04 eV above the latter, and no barrier between those two was calculated.", "eV": {"r²SCAN+rVV10": 0.33, "HSE06-D3(BJ)": 0.54, "rev-vdW-DF2": 0.24, "RPBE": 0.33, "ωB97M-V on a cluster": 0.81}, "agreement": "The slab's 3 methods with dispersion span 0.30 eV, or 91% of r²SCAN+rVV10's value.", "zero_point_term_to_add_eV": {"r²SCAN+rVV10": 0.01}}, {"quantity": "saddle's energy from the gas", "definition": "The energy of the saddle less that of the reactants apart. It's negative where the saddle lies below the gas's level.", "eV": {"r²SCAN+rVV10": 0.04, "HSE06-D3(BJ)": 0.24, "rev-vdW-DF2": -0.08, "RPBE": 0.42, "ωB97M-V on a cluster": 0.66}, "agreement": "The slab's 3 methods with dispersion disagree on the sign, and span 0.32 eV. RPBE, without dispersion, has the same sign as r²SCAN+rVV10.", "zero_point_term_to_add_eV": {"r²SCAN+rVV10": 0.0}}, {"quantity": "reverse barrier", "definition": "The energy of the saddle less that of the path's end.", "eV": {"r²SCAN+rVV10": 3.24, "HSE06-D3(BJ)": 3.44, "rev-vdW-DF2": 2.87, "RPBE": 2.75, "ωB97M-V on a cluster": 3.94}, "agreement": "The slab's 3 methods with dispersion span 0.57 eV, or 18% of r²SCAN+rVV10's value.", "zero_point_term_to_add_eV": {"r²SCAN+rVV10": -0.05}}, {"quantity": "largest rise", "definition": "Each method's own largest rise from one state to a later one, between the reactants and the products, among the states that it calculated. In r²SCAN+rVV10 it's from the adsorbed complex to the saddle.", "eV": {"r²SCAN+rVV10": 0.33, "HSE06-D3(BJ)": 0.54, "rev-vdW-DF2": 0.24, "RPBE": 0.42, "ωB97M-V on a cluster": 0.81}, "agreement": "The slab's 3 methods with dispersion span 0.30 eV, or 91% of r²SCAN+rVV10's value.", "zero_point_term_to_add_eV": {"r²SCAN+rVV10": 0.01}}, {"quantity": "adsorption energy", "definition": "The energy of the adsorbed complex less that of the reactants apart. It's negative where the gas binds, before it reacts. Only places near the reacting sites were searched.", "eV": {"r²SCAN+rVV10": -0.3, "HSE06-D3(BJ)": -0.3, "rev-vdW-DF2": -0.33, "RPBE": 0.09, "ωB97M-V on a cluster": -0.15}, "agreement": "The slab's 3 methods with dispersion agree on the sign, and span 0.03 eV, or 10% of r²SCAN+rVV10's value. RPBE, without dispersion, has the opposite sign to r²SCAN+rVV10.", "zero_point_term_to_add_eV": {"r²SCAN+rVV10": 0.0}}, {"quantity": "reaction energy", "definition": "The energy of the path's end less that of the reactants apart. It's negative where the step releases energy. The product is the minimum in which this path ends, and may not be the lowest.", "eV": {"r²SCAN+rVV10": -3.21, "HSE06-D3(BJ)": -3.2, "rev-vdW-DF2": -2.95, "RPBE": -2.33, "ωB97M-V on a cluster": -3.28}, "agreement": "The slab's 3 methods with dispersion agree on the sign, and span 0.26 eV, or 8% of r²SCAN+rVV10's value. RPBE, without dispersion, has the same sign as r²SCAN+rVV10.", "zero_point_term_to_add_eV": {"r²SCAN+rVV10": 0.05}}, {"quantity": "reaction energy to the lowest product found", "definition": "The same equation's energy, to the lowest product of a separate search over sites and conformers, which a learned potential proposed and DFT relaxed. No path to that product was calculated. This case's series take this value. Its route or site: directly. In it Ge50 is bonded to H74, Cl81, Si47 and Si42; Si53 is bonded to H77, Cl82, Ge46 and Ge45; Cl81 is bonded to Ge50; Cl82 is bonded to Si53.", "eV": {"r²SCAN+rVV10": -3.36, "HSE06-D3(BJ)": -3.37, "rev-vdW-DF2": -3.1, "RPBE": -2.51, "ωB97M-V on a cluster": -3.43}, "agreement": "The slab's 3 methods with dispersion agree on the sign, and span 0.27 eV, or 8% of r²SCAN+rVV10's value. RPBE, without dispersion, has the same sign as r²SCAN+rVV10."}], "rate_constants": {"about": "log₁₀ of rates in s⁻¹ over one saddle at one site, by harmonic transition-state theory. Each takes its method's energies, and r²SCAN+rVV10's quantum vibrations of the atoms that the zero-point terms cover, with those under 50 cm⁻¹ raised to that. The spread is that of the methods with dispersion. It isn't the whole error, since tunnelling, other paths, anharmonic motion and the other atoms' entropy are left out. None is given where a barrier is too low for the theory, or from a molecule that the method binds by under 3kT. They haven't been checked against measurements, and aren't rates of growth or etching.", "tables": [{"of": "From the gas over the saddle. It's for a free site and an ideal gas at 1 Torr, and holds while adsorbed molecules mostly desorb again. None is given where they would mostly fill the site.", "rates": [{"celsius": 25, "log10_per_second": {"r²SCAN+rVV10": 1.5, "HSE06-D3(BJ)": -1.9, "rev-vdW-DF2": 3.5, "RPBE": -5.0, "ωB97M-V on a cluster": -9.0}, "spread_in_decades": 12.5}, {"celsius": 250, "log10_per_second": {"r²SCAN+rVV10": 2.2, "HSE06-D3(BJ)": 0.2, "rev-vdW-DF2": 3.3, "RPBE": -1.6, "ωB97M-V on a cluster": -3.8}, "spread_in_decades": 7.1}, {"celsius": 600, "log10_per_second": {"r²SCAN+rVV10": 2.6, "HSE06-D3(BJ)": 1.5, "rev-vdW-DF2": 3.3, "RPBE": 0.4, "ωB97M-V on a cluster": -1.0}, "spread_in_decades": 4.3}]}, {"of": "From the adsorbed complex over the saddle. The molecule can desorb instead, so this doesn't rank gases by how readily they react.", "rates": [{"celsius": 25, "log10_per_second": {"r²SCAN+rVV10": 6.6, "HSE06-D3(BJ)": 3.1, "rev-vdW-DF2": 8.1, "RPBE": null, "ωB97M-V on a cluster": -1.4}, "spread_in_decades": 9.5}, {"celsius": 250, "log10_per_second": {"r²SCAN+rVV10": 9.1, "HSE06-D3(BJ)": 7.1, "rev-vdW-DF2": 10.0, "RPBE": null, "ωB97M-V on a cluster": 4.6}, "spread_in_decades": 5.4}, {"celsius": 600, "log10_per_second": {"r²SCAN+rVV10": 10.5, "HSE06-D3(BJ)": 9.3, "rev-vdW-DF2": 11.0, "RPBE": null, "ωB97M-V on a cluster": null}}]}, {"of": "Backwards from the path's end over the saddle.", "rates": [{"celsius": 25, "log10_per_second": {"r²SCAN+rVV10": -41.4, "HSE06-D3(BJ)": -44.8, "rev-vdW-DF2": -35.1, "RPBE": -33.1, "ωB97M-V on a cluster": -53.2}, "spread_in_decades": 18.1}, {"celsius": 250, "log10_per_second": {"r²SCAN+rVV10": -18.0, "HSE06-D3(BJ)": -19.9, "rev-vdW-DF2": -14.4, "RPBE": -13.3, "ωB97M-V on a cluster": -24.7}, "spread_in_decades": 10.3}, {"celsius": 600, "log10_per_second": {"r²SCAN+rVV10": -5.6, "HSE06-D3(BJ)": -6.7, "rev-vdW-DF2": -3.4, "RPBE": -2.7, "ωB97M-V on a cluster": -9.6}, "spread_in_decades": 6.2}]}]}, "states": {"about": "All of these are r²SCAN+rVV10's, unless a key names another method. An atom's number is its place in the cell, and a bonded neighbour is any atom within about 1.3 times the sum of the covalent radii, which at a saddle can be a mere contact. Energies count from the surface before the step, with any arriving gas far away. An imaginary wavenumber is from DFT's curvature along a direction that the optimiser's model gave, so its size is a lower limit. Stiff vibrations are the harmonic ones above 1300 cm⁻¹, of the atoms around the reacting bonds alone. Bader's charges are left out where their basins were doubtful, and on a slab with covalent bonds between like atoms, where their signs can mislead. Löwdin's are on another scale, and are too positive by the electrons that their orbitals miss, as their mean shows. A slab's gap and edges are those of the whole thin slab at its k-points, surface states and underside included, so they aren't the material's own. Those points omit Γ, so they can overstate even the slab's gap, and serve only to compare states. Where a molecule has no bound empty level, its LUMO is a state of its box. The dipole is the whole cell's, and is positive where its positive end is on top.", "in_order": [{"state": "the surface before the step", "is": "a minimum", "lengths_Å": {"Ge50–Si53": 2.44}, "stiff_vibrations_per_cm": [2062, 2158, 2161], "bonded_neighbours_Å": {"Ge50": "H74 1.54, Si47 2.40, Si42 2.41, Si53 2.44", "Si53": "H77 1.49, Ge46 2.38, Ge45 2.39, Ge50 2.44"}, "loewdin_charges_e": {"Ge50": 0.02, "Si53": 0.23, "mean of all atoms": 0.03}, "gap_eV": {"r²SCAN+rVV10": 1.68, "HSE06-D3(BJ)": 2.07}, "band_edges_from_the_vacuum_eV": {"r²SCAN+rVV10": {"highest_filled": -5.06, "lowest_empty": -3.38}, "HSE06-D3(BJ)": {"highest_filled": -5.27, "lowest_empty": -3.2}}, "dipole_e_Å": 0.01}, {"state": "the arriving gas", "is": "a molecule of Cl₂", "lengths_Å": {"Cl81–Cl82": 1.99}, "bonded_neighbours_Å": {"Cl81": "Cl82 1.99", "Cl82": "Cl81 1.99"}, "loewdin_charges_e": {"Cl81": 0.05, "Cl82": 0.05, "mean of all atoms": 0.05}, "homo_lumo_gap_eV": {"r²SCAN+rVV10": 3.47, "HSE06-D3(BJ)": 4.75}}, {"state": "the adsorbed complex", "is": "a minimum off the path, the lowest that was found with the gas whole, which may lie at another site", "energy_eV": -0.3, "lengths_Å": {"Cl81–Cl82": 2.06, "Cl82–H74": 2.03, "Cl82–Ge50": 3.24}, "stiff_vibrations_per_cm": [1841, 2167, 2169], "bonded_neighbours_Å": {"Ge50": "H74 1.57, Si47 2.39, Si42 2.40, Si53 2.44", "H74": "Ge50 1.57", "Cl81": "Cl82 2.06", "Cl82": "Cl81 2.06"}, "loewdin_charges_e": {"Ge50": 0.06, "H74": -0.01, "Cl81": -0.05, "Cl82": 0.02, "mean of all atoms": 0.03}, "gap_eV": {"r²SCAN+rVV10": 1.14, "HSE06-D3(BJ)": 1.74}, "dipole_e_Å": -0.18}, {"state": "the path's start", "is": "a minimum", "energy_eV": -0.26, "lengths_Å": {"Ge50–Cl81": 3.24, "Si53–Cl82": 5.27, "Cl81–Cl82": 2.03, "Ge50–Si53": 2.44}}, {"state": "the saddle", "is": "a saddle", "energy_eV": 0.04, "lengths_Å": {"Ge50–Cl81": 2.7, "Si53–Cl82": 4.59, "Cl81–Cl82": 2.28, "Ge50–Si53": 2.75}, "angles_deg": {"Cl82–Cl81–Ge50": 151, "Si53–Ge50–Cl81": 55, "Cl81–Cl82–Si53": 18, "Ge50–Si53–Cl82": 78}, "imaginary_wavenumber_per_cm": 121, "stiff_vibrations_per_cm": [2072, 2174, 2186], "bonded_neighbours_Å": {"Ge50": "H74 1.53, Si47 2.40, Si42 2.43, Cl81 2.70", "Si53": "H77 1.49, Ge46 2.39, Ge45 2.44, Cl81 2.53", "Cl81": "Cl82 2.28, Si53 2.53, Ge50 2.70", "Cl82": "Cl81 2.28"}, "loewdin_charges_e": {"Ge50": 0.12, "Si53": 0.3, "Cl81": -0.01, "Cl82": -0.25, "mean of all atoms": 0.03}, "gap_eV": {"r²SCAN+rVV10": 0.88, "HSE06-D3(BJ)": 1.28}, "dipole_e_Å": -0.57}, {"state": "the path's end", "is": "a minimum", "energy_eV": -3.21, "lengths_Å": {"Ge50–Cl81": 2.18, "Si53–Cl82": 2.06, "Cl81–Cl82": 3.24, "Ge50–Si53": 4.66}, "stiff_vibrations_per_cm": [2052, 2163, 2170], "bonded_neighbours_Å": {"Ge50": "H74 1.54, Cl81 2.18, Si47 2.38, Si42 2.39", "Si53": "H77 1.49, Cl82 2.06, Ge46 2.39, Ge45 2.39", "Cl81": "Ge50 2.18", "Cl82": "Si53 2.06"}, "loewdin_charges_e": {"Ge50": 0.35, "Si53": 0.54, "Cl81": -0.27, "Cl82": -0.22, "mean of all atoms": 0.03}, "gap_eV": {"r²SCAN+rVV10": 1.69, "HSE06-D3(BJ)": 2.09}, "dipole_e_Å": -0.25}]}, "structures": {"about": "Positions in Å of the reacting groups and the atoms that hold them, with the vacuum along +z. The minima and saddles are r²SCAN+rVV10's. The slab is periodic in its plane, so two bonded atoms may be printed a cell apart.", "the path's start": "Si42 6.97 6.83 13.84; Ge45 9.63 4.23 13.84; Ge46 12.36 6.99 13.93; Si47 9.79 9.62 13.92; Ge50 8.81 7.76 15.09; Si53 10.53 6.04 15.13; H74 8.35 8.12 16.54; H77 10.85 5.64 16.53; Cl81 10.18 8.63 17.90; Cl82 11.65 9.25 19.15", "the saddle": "Si42 6.98 6.79 13.80; Ge45 9.60 4.28 13.83; Ge46 12.37 6.99 13.95; Si47 9.79 9.62 13.92; Ge50 8.67 7.89 15.15; Si53 10.64 5.98 15.24; H74 7.92 8.38 16.39; H77 11.09 5.13 16.38; Cl81 10.60 7.76 17.03; Cl82 11.74 8.68 18.78", "the path's end": "Si42 6.92 6.86 13.83; Ge45 9.64 4.18 13.89; Ge46 12.39 6.98 13.98; Si47 9.76 9.70 13.89; Ge50 8.15 8.45 15.13; Si53 11.43 5.14 15.15; H74 7.17 9.40 15.83; H77 12.48 4.12 14.89; Cl81 9.14 7.40 16.76; Cl82 11.35 5.08 17.21"}, "run_times": ["search for the step's paths with the learned potential PET-MAD and D3(BJ), 2 runs (82 atoms): 1,180 to 3,890 s each on 16 vCPUs (AMD EPYC).", "starts for a second search with the learned potential PET-MAD and D3(BJ), 2 runs (82 atoms): 120 to 291 s each on 8 vCPUs (AMD EPYC).", "searches for saddles and their ends with a learned potential, and not DFT, 2 runs (82 atoms): 26 to 85 s each on one shared H100.", "r²SCAN+rVV10 relaxation, with the learned potential PET-MAD choosing the steps, 11 runs (80 to 82 atoms): 39 to 245 s each on 16 vCPUs (AMD EPYC, Intel Xeon, Intel Xeon 6975P-C).", "r²SCAN+rVV10 single point, with a search for lower electronic states, 17 runs (80 to 82 atoms): 80 to 324 s each on 16 vCPUs (AMD EPYC, Intel Xeon, Intel Xeon 6975P-C).", "r²SCAN+rVV10 relaxation of a molecule in the DFT code, with the learned potential PET-MAD choosing the steps (2 atoms): 10 s on 8 vCPUs (AMD EPYC).", "r²SCAN+rVV10 single point of a molecule in the DFT code, with a search for lower electronic states (2 atoms): 13 s on 8 vCPUs (AMD EPYC).", "r²SCAN+rVV10 search for saddles and their ends in the DFT code, with the learned potential PET-MAD choosing the steps, 2 runs (82 atoms): 2,125 to 2,652 s each on 16 vCPUs (AMD EPYC, Intel Xeon).", "search for the lowest product with the learned potential PET-MAD and D3(BJ) (82 atoms): 142 s on 16 vCPUs (Intel Xeon).", "rev-vdW-DF2 single point of a molecule in the DFT code, with a search for lower electronic states (2 atoms): 9 s on 8 vCPUs (AMD EPYC).", "RPBE single point of a molecule in the DFT code, with a search for lower electronic states (2 atoms): 5 s on 8 vCPUs (AMD EPYC).", "HSE06-D3(BJ) single point of a molecule in the DFT code, with a search for lower electronic states (2 atoms): 9 s on 8 vCPUs (AMD EPYC).", "ωB97M-V single point of a molecule in the DFT code, with a search for lower electronic states (2 atoms): 19 s on 8 vCPUs (AMD EPYC).", "rev-vdW-DF2 single point, with a search for lower electronic states, 4 runs (80 to 82 atoms): 60 to 135 s each on 16 vCPUs (AMD EPYC, Intel Xeon 6975P-C).", "RPBE single point, with a search for lower electronic states, 4 runs (80 to 82 atoms): 61 to 134 s each on 16 vCPUs (AMD EPYC, AMD EPYC 9755, Intel Xeon).", "HSE06-D3(BJ) single point, with a search for lower electronic states, 2 runs (80 to 82 atoms): 20 to 22 s each on one H100.", "ωB97M-V single point, with a search for lower electronic states, 2 runs (80 to 82 atoms): 41 to 43 s each on one H200.", "HSE06-D3(BJ) single point, with a search for lower electronic states (82 atoms): 17 s on one H200.", "r²SCAN+rVV10 force constants by finite differences in the DFT code, 8 runs (80 to 82 atoms): 781 to 2,356 s each on 16 vCPUs (AMD EPYC, AMD EPYC 9755, Intel Xeon 6975P-C, Intel Xeon Platinum 8375C).", "r²SCAN+rVV10 force constants by finite differences in the DFT code (2 atoms): 23 s on 8 vCPUs (AMD EPYC).", "rev-vdW-DF2 single points on 3 structures in the DFT code, with a search for lower electronic states, 2 runs (82 atoms): 435 to 442 s each on 16 vCPUs (AMD EPYC 9755).", "RPBE single points on 3 structures in the DFT code, with a search for lower electronic states, 2 runs (82 atoms): 356 to 495 s each on 16 vCPUs (AMD EPYC 9755).", "HSE06-D3(BJ) single points on 3 structures in the DFT code, with a search for lower electronic states, 2 runs (82 atoms): 57 to 93 s each on one H100.", "search for open lines to the bond with the learned potential PET-MAD and D3(BJ) (82 atoms): 495 s on 16 vCPUs (AMD EPYC).", "r²SCAN+rVV10 search for a direct attack in the DFT code, with the learned potential PET-MAD choosing the steps, 2 runs (82 atoms): 1,224 to 2,306 s each on 16 vCPUs (AMD EPYC, Intel Xeon).", "first guesses at the step's saddles with the learned potential PET-MAD and D3(BJ) (82 atoms): 212 s on 16 vCPUs (AMD EPYC).", "relaxations with a learned potential, and not DFT (82 atoms): 40 s on one shared H100.", "checks of the proposed structures with the learned potential PET-MAD and D3(BJ) (82 atoms): 16 s on 8 vCPUs (AMD EPYC).", "search for an intact product with the learned potential PET-MAD and D3(BJ) (82 atoms): 204 s on 16 vCPUs (Intel Xeon).", "HSE06-D3(BJ) single point, with a search for lower electronic states (82 atoms): 1,168 s on 16 vCPUs (Intel Xeon).", "ωB97M-V single point, with a search for lower electronic states (82 atoms): 1,961 s on 16 vCPUs (AMD EPYC).", "single points of a molecule or a capped cluster in HSE06-D3(BJ), ωB97M-V, r²SCAN+rVV10, in a triple-zeta basis, in the DFT code, 6 runs (2 to 25 atoms): 3 to 76 s each on 8 vCPUs (AMD EPYC, AMD EPYC 9755, Intel Xeon)."]}